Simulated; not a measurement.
{"film": "amorphous InGaZnO₄", "defect": "one H in an oxygen vacancy", "method": "Plane-wave PAW DFT in VASP 6.6.1, with the potentials In_d, Ga_d_GW, Zn, O and H, at 450 eV, in a periodic amorphous cell of about 72 metal atoms, made self-consistent at the one k-point (¼, ¼, ¼). Each run begins with a rough one in PBEsol, which in a charged cell gives a BRMIX warning, as it starts from neutral atoms. Every run is a single point at a structure that r²SCAN relaxed in our DFT code, in a cell that a learned potential had quenched. A defect's structure is a minimum from a search about one site. It needn't be the lowest there, nor its charge the stable one. The cell has one defect for about 100 O, and a uniform background cancels any charge. Its O are matched to the perfect film's by the least movement, which also names any vacant site, and a distance from the defect is from the nearest of that site and its H. r²SCAN and LAK are meta-GGAs, and HSE06 is a screened hybrid. A quadrupole coupling, as NMR sees it, is C_Q = eQV_zz/h, where V_zz is the largest principal value in size of the electric field gradient at the nucleus, with the atoms at rest and no spin. η is that tensor's asymmetry, from 0 to 1, and near 1 the sign of C_Q means little. Q is 2.85783 for ²H, −25.58 for ¹⁷O, 772 for ¹¹⁵In, 107 for ⁷¹Ga and 122 for ⁶⁷Zn, in mb (Pyykkö, Mol. Phys. 116, 1328, 2018), the last good to 8%. The cores are frozen, so their polarisation is left out. The atoms described are any H, any hydroxyl's O, the nearest metal to any H on metal and, where electrons are trapped, the nearby metal or pair of metals whose spheres gain most s electrons in r²SCAN. Beside an H, those must also match the metals that hold the electrons in our DFT code. If that leaves no O or no metal, the most changed one is added, which is that within 4 Å whose 1s level the defect moves most, up or down. In, Ga and Zn count as bonded to O within 2.65, 2.35 and 2.5 Å, and to H within 2.45, 2.2 and 2.25, and H to O within 1.3.", "film's_making": "The film is modelled by 8 cubic, periodic and stoichiometric cells of 168 atoms, with no surface and no hydrogen of their own. A learned potential cooled each from a melt, at 10 K/ps from 1,900 to 700 K, at no pressure. r²SCAN relaxed the cells to zero pressure, though a cube keeps a shear stress of about 1 GPa, and aged them: it put a vacancy (neutral, and +2) or a proton at each O, or a hydride beside each metal atom, relaxed, undid that and relaxed again, and kept any form that was over 0.04 eV lower with no O–O or metal–metal bond. A wider search can still find lower ones. A sputtered or ALD film isn't made so, and its structure may differ.", "known_errors": "Against PySCF's r²SCAN with all electrons in 11 small molecules, the gradients at In, Ga and Zn were on average 10 to 12% too small with the usual potentials, and 2 to 4% with semicore ones, which free the next s and p shells. With either they were about 4% too small at O, and 3% too large at H. In four cells of amorphous InGaZnO₄, semicore potentials raised In's by 10%, Ga's by 9% and Zn's by 4%. No value here is corrected for that. In five defects' cells with the usual potentials, a cutoff of 600 eV or four k-points moved an element's in r²SCAN by under 1% on average. No larger cell was tried, and no second code has repeated a film.", "lab_check": "Against seven measured couplings of Zn, Ga and O in crystalline oxides and hydroxides, r²SCAN's median miss was 20%, which misses our bar of 15%, LAK's 20% and HSE06's 18%. r²SCAN's were 20 to 26% too small at three Ga, 43% at the one Zn, and up to 17% too large at three O. With semicore potentials, which we tried afterwards, its median miss was 18%. We found none at In or H, or in a film.", "series": "Quadrupole couplings: single H atoms in oxygen vacancies in amorphous InGaZnO₄", "cell": {"name": "cell 3, site 119", "atoms_with_no_defect": "In24 Ga24 Zn24 O96", "side_Å": 12.92, "film's_density_g/cm³": 5.84}, "charge": "+1", "hydrogen_is": "H on metal", "metals_about_the_vacant_site_in_the_perfect_film": "InGaZn2", "atoms_within_4_Å_of_the_defect_or_described_below,_by_their_numbers_in_this_cell,_xyz_in_Å": "the vacant site: 0.28 -0.15 -0.51; H 167: 0.00 0.00 0.00; Ga 26: -1.51 -0.55 -0.05; Zn 71: 1.09 0.73 1.43; O 152: 0.81 -0.33 -2.62; Zn 55: 1.04 -2.06 -1.82; In 18: 1.26 1.63 -1.89; O 98: 2.09 1.61 -0.03; O 155: 1.08 -1.01 2.33; O 122: -2.59 0.95 -0.05; O 161: -1.76 -1.36 1.64; O 151: -1.89 -1.72 -1.34; O 117: 0.86 -3.03 -0.21; In 14: 0.05 -2.68 1.66; Zn 70: -1.23 -1.16 -3.17; O 149: -0.17 1.43 2.93; O 142: -0.55 2.81 -1.64; Ga 41: -2.22 1.87 -1.66; Zn 56: -1.40 -0.07 3.18; O 145: -2.09 0.68 -3.05; O 95: 3.18 -1.87 -1.83; O 88: -0.14 -2.91 -3.30; O 139: 3.75 -0.96 1.21", "nuclei": [{"nucleus": "²H of atom 167", "is": "an H on metal", "neighbours_(and_how_many_O_each_metal_has)": "Ga at 1.61 Å (3 O), Zn at 1.94 Å (4 O); nearest O at 2.64 and 2.75 Å", "C_Q_MHz": {"r²SCAN": 0.069, "LAK": 0.072, "HSE06": 0.071}, "η": {"r²SCAN": 0.17, "LAK": 0.18, "HSE06": 0.18}}, {"nucleus": "¹⁷O of atom 95", "is": "the most changed O within 4 Å", "neighbours_(and_how_many_O_each_metal_has)": "Ga at 1.91 Å (4 O), Ga at 1.98 Å (4 O), Zn at 2.15 Å (4 O), In at 2.20 Å (5 O)", "from_the_defect_Å": 3.62, "in_the_perfect_film": "Ga at 1.90 Å (4 O), Ga at 2.00 Å (5 O), In at 2.11 Å (5 O), Zn at 2.25 Å (5 O)", "moved_from_there_Å": 0.15, "in_the_perfect_film_in_r²SCAN": {"C_Q_MHz": 3.35, "η": 0.24}, "C_Q_MHz": {"r²SCAN": -2.91, "LAK": -2.8, "HSE06": -2.99}, "η": {"r²SCAN": 0.89, "LAK": 0.89, "HSE06": 0.89}}, {"nucleus": "⁷¹Ga of atom 26", "is": "the nearest metal to an H on metal", "neighbours": "O at 1.79, 1.85 and 1.89 Å; H at 1.61 Å; nearest metal Ga at 2.99 Å", "from_the_defect_Å": 1.61, "in_the_perfect_film": "O at 1.79, 1.86, 1.86 and 1.90 Å; nearest metal Ga at 2.95 Å", "moved_from_there_Å": 0.11, "in_the_perfect_film_in_r²SCAN": {"C_Q_MHz": -14.1, "η": 0.77}, "C_Q_MHz": {"r²SCAN": -15.5, "LAK": -15.6, "HSE06": -16.4}, "η": {"r²SCAN": 0.77, "LAK": 0.77, "HSE06": 0.74}}], "other_atoms_within_4_Å": {"columns": "the atom (and its neighbours), its distance from the defect in Å, C_Q in MHz in the perfect film in r²SCAN, the same here in r²SCAN, LAK and HSE06, and η here in r²SCAN", "rows": ["Zn 71 (4 O and 1 H, was 5 O) 1.94 26.1 -22.2 -22.7 -23.0 0.75", "O 152 (InGaZn2, was InGa2Zn) 2.18 1.93 3.30 3.12 3.46 0.45", "Zn 55 (4 O, was 5 O) 2.44 -31.2 -31.0 -31.4 -32.2 0.79", "In 18 (5 O, was 6 O) 2.45 -208 -256 -254 -273 0.43", "O 98 (In2Zn, was In2GaZn) 2.57 -1.43 3.62 3.30 3.82 0.49", "O 155 (In2Zn, was In2Zn2) 2.75 3.88 4.87 4.57 5.07 0.24", "O 122 (InGa2) 2.76 5.50 6.18 5.75 6.45 0.57", "O 161 (InGaZn2) 2.77 1.94 1.62 1.55 1.59 0.67", "O 151 (GaZn2) 2.81 4.44 -4.59 -4.39 -4.74 0.90", "O 117 (InGaZn) 2.95 5.25 5.46 5.13 5.63 0.24", "In 14 (5 O) 3.15 306 314 312 331 0.48", "Zn 70 (6 O, was 5 O) 3.22 10.7 -11.1 -11.5 -11.2 0.52", "O 149 (GaZn3, was GaZn2) 3.26 5.83 2.26 2.18 2.32 0.73", "O 142 (In3Ga) 3.27 2.66 -2.66 -2.54 -2.74 0.87", "Ga 41 (4 O) 3.34 6.3 6.8 6.8 7.3 0.60", "Zn 56 (4 O, was 5 O) 3.48 -14.0 12.7 12.9 12.8 0.62", "O 145 (InGaZn) 3.57 5.49 4.86 4.53 5.02 0.94", "O 88 (InGaZn2) 3.95 -3.24 3.13 2.98 3.29 0.90", "O 139 (GaZn2, was GaZn3) 3.96 -3.90 5.20 4.89 5.35 0.96"]}, "run_times": ["r²SCAN ground state, with core levels and field gradients, in VASP, 2 runs (168 atoms): 440 to 603 s each on 16 vCPUs (AMD EPYC).", "LAK ground state, with core levels and field gradients, in VASP (168 atoms): 873 s on 16 vCPUs (AMD EPYC).", "HSE06 ground state, with core levels and field gradients, in VASP (168 atoms): 3,196 s on 16 vCPUs (AMD EPYC)."]}